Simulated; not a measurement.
{"material": "Zn(0001) on Si-ended Mo₅Si₃(110) (W₅Si₃ structure)", "family": "metal films on silicides and a germanide", "design": {"metal": "Zn(0001)", "substrate": "Mo5Si3(110):Si"}, "interface": "Zn(0001) on Si-ended Mo₅Si₃(110) (W₅Si₃ structure)", "metal_structure": "hcp", "model": "A clean film on a clean face, at 0 K. It is strained to a common cell with at least six of its atoms to a layer, and never to a smaller one or a multiple of that, even where the two lattices match, so it usually meets the face at many different sites. The work of adhesion is the work to part them, or twice the metal's surface energy if that is less. The contact angle follows from it by the Young–Dupré equation.", "method": "r²SCAN+rVV10 with PAW at 450 eV, in the DFT code. The learned potential PET-MAD searched for the face's reconstruction and the film's placing, and DFT relaxed the lowest that it found, with the ceramic's lower half held and the film's outer layers rigid. There is no dipole correction. Each material's crystal and surface energy, and an insulator's band edges, were calculated once beforehand, and aren't among this design's timed runs.", "check_against_measurements": {"summary": "No measurement of wetting was found for these crystals, so the values are unchecked. On insulating oxides and halides, the same method's changes were 0.73 J/m² off, against 0.84 for predicting none.", "properties": {}}, "known_limit": "The work to part is the strained film's, while the metal's surface energy is the unstrained one. The contact angle, the cap on the work of adhesion and any interface energy therefore mix the two, and may be biased where the strain changes the film's area by over 5%, as it does in this cell. The size of that bias wasn't calculated.", "warnings": ["This face's ending names its highest atoms, or an ionic crystal's highest cation, which needn't make up its whole outer plane."], "caution": "Some of these results are doubtful; see the notes after them.", "work_of_adhesion_J_per_m2": 1.15, "work_to_part_J_per_m2": 1.79, "work_to_part_before_sides_relax_J_per_m2": 2.52, "work_to_part_by_PET_MAD_J_per_m2": 1.6, "given_back_as_sides_relax_J_per_m2": {"film": 0.69, "ceramic": 0.04}, "contact_angle_degrees": 0, "metal_surface_energy_J_per_m2": 0.58, "ceramic_surface_energy_mean_of_both_faces_J_per_m2": 2.82, "first_layer_above_highest_ceramic_atom_angstrom": 1.96, "first_layer_to_nearest_ceramic_atom": {"Zn–Mo": {"least_angstrom": 2.85, "mean_angstrom": 3.4, "film_atoms": 12, "film_atoms_near_the_least": 8, "near_means_within_angstrom": 0.35}, "Zn–Si": {"least_angstrom": 2.52, "mean_angstrom": 2.8, "film_atoms": 12, "film_atoms_near_the_least": 8, "near_means_within_angstrom": 0.35}}, "in_the_top_angstrom_of_a_cell_of_the_bare_face": "3 Si", "area_angstrom2": 66.5, "film_principal_strains": [0.0009, -0.0671], "angle_as_laid_between_film_shortest_in_plane_bond_and_face_shortest_repeat_degrees": 0.0, "k_mesh": [5, 2, 1], "crystals": ["Mo₅Si₃ is indexed in I4/mcm, with a = 9.626 Å, c = 4.884 Å, as DFT relaxed it. It started from the Crystallography Open Database's entry 1537674, which PET-MAD relaxed first."], "structure_relaxed_by_PET_MAD": {"cell_angstrom": [[1.649, 4.597, 0.0], [-12.814, 4.597, 0.0], [0.0, 0.0, 33.446]], "elements": ["Mo", "Mo", "Mo", "Mo", "Si", "Si", "Mo", "Mo", "Mo", "Mo", "Mo", "Mo", "Mo", "Mo", "Si", "Si", "Si", "Si", "Mo", "Mo", "Mo", "Mo", "Si", "Si", "Mo", "Mo", "Mo", "Mo", "Si", "Si", "Si", "Si", "Mo", "Mo", "Mo", "Mo", "Si", "Si", "Mo", "Mo", "Mo", "Mo", "Mo", "Mo", "Mo", "Mo", "Si", "Si", "Si", "Si", "Mo", "Mo", "Mo", "Mo", "Si", "Si", "Mo", "Mo", "Mo", "Mo", "Si", "Si", "Si", "Si", "Zn", "Zn", "Zn", "Zn", "Zn", "Zn", "Zn", "Zn", "Zn", "Zn", "Zn", "Zn", "Zn", "Zn", "Zn", "Zn", "Zn", "Zn", "Zn", "Zn", "Zn", "Zn", "Zn", "Zn", "Zn", "Zn", "Zn", "Zn", "Zn", "Zn", "Zn", "Zn", "Zn", "Zn", "Zn", "Zn", "Zn", "Zn", "Zn", "Zn", "Zn", "Zn", "Zn", "Zn", "Zn", "Zn", "Zn", "Zn"], "positions_angstrom": [[-1.212, 3.029, 5.73], [-6.794, 7.626, 5.73], [-3.547, 3.866, 5.73], [-9.129, 8.463, 5.73], [-1.554, 5.746, 5.5], [-8.786, 5.746, 5.5], [-5.452, 1.956, 6.611], [-11.035, 6.553, 6.611], [0.694, 4.938, 6.611], [-6.537, 4.938, 6.611], [-2.796, 2.285, 7.953], [-8.378, 6.882, 7.953], [-1.962, 4.61, 7.953], [-9.193, 4.61, 7.953], [-0.226, 2.675, 7.956], [-5.808, 7.272, 7.956], [-4.532, 4.22, 7.956], [-10.115, 8.817, 7.956], [-0.942, 0.338, 9.276], [-6.524, 4.935, 9.276], [-3.816, 6.557, 9.277], [-11.048, 6.557, 9.277], [-3.203, 1.149, 10.231], [-8.786, 5.746, 10.231], [-3.667, 3.909, 10.335], [-9.249, 8.506, 10.335], [-1.091, 2.986, 10.335], [-8.322, 2.986, 10.335], [0.412, 1.149, 11.35], [-5.17, 5.746, 11.35], [1.237, 3.448, 11.35], [-5.995, 3.448, 11.35], [-1.928, 0.69, 12.366], [-7.51, 5.285, 12.368], [-4.478, 1.603, 12.364], [-10.06, 6.2, 12.364], [-2.382, 3.442, 12.465], [-9.612, 3.441, 12.465], [-4.641, 4.255, 13.4], [-11.872, 4.255, 13.399], [-0.117, 2.633, 13.398], [-7.349, 2.632, 13.399], [-1.967, 4.588, 14.782], [-9.2, 4.586, 14.782], [-2.793, 2.296, 14.784], [-8.373, 6.891, 14.786], [-1.045, 0.372, 14.776], [-6.629, 4.963, 14.779], [-5.364, 1.916, 14.774], [-10.944, 6.515, 14.772], [-0.147, 2.647, 16.121], [-7.382, 2.635, 16.125], [-4.614, 4.24, 16.131], [-10.194, 8.841, 16.128], [-2.379, 3.438, 17.134], [-9.61, 3.442, 17.136], [-4.468, 1.59, 17.175], [-10.048, 6.194, 17.175], [-1.948, 0.697, 17.187], [-7.537, 5.278, 17.192], [-11.58, 8.043, 18.116], [-6.002, 3.436, 18.125], [0.403, 1.151, 18.118], [-5.18, 5.736, 18.122], [-8.384, 6.871, 19.428], [-7.552, 9.166, 19.486], [-9.748, 8.698, 20.745], [-13.398, 7.457, 20.876], [-9.268, 11.084, 20.021], [-12.252, 9.604, 20.045], [-14.776, 9.195, 19.426], [-17.0, 8.647, 20.726], [-13.939, 11.489, 19.479], [-16.481, 11.091, 20.024], [-19.015, 11.918, 20.866], [-17.871, 14.138, 20.049], [-7.371, 7.074, 23.275], [-6.531, 9.404, 22.382], [-9.019, 9.044, 23.273], [-11.63, 8.632, 22.543], [-9.863, 6.705, 22.451], [-10.777, 10.934, 23.235], [-13.332, 10.619, 22.352], [-15.84, 10.223, 22.471], [-14.146, 8.352, 23.284], [-15.024, 12.474, 23.256], [-17.581, 12.13, 23.249], [-18.426, 9.857, 22.534], [-8.538, 6.254, 25.575], [-7.714, 8.552, 25.575], [-10.262, 8.169, 25.575], [-12.81, 7.786, 25.575], [-9.437, 10.468, 25.575], [-11.985, 10.084, 25.575], [-14.533, 9.701, 25.575], [-17.081, 9.318, 25.575], [-13.708, 12.0, 25.575], [-16.256, 11.617, 25.575], [-18.804, 11.234, 25.575], [-17.98, 13.532, 25.575], [-7.414, 7.148, 27.946], [-6.59, 9.446, 27.946], [-9.138, 9.063, 27.946], [-11.685, 8.68, 27.946], [-9.962, 6.764, 27.946], [-10.861, 10.978, 27.946], [-13.409, 10.595, 27.946], [-15.957, 10.212, 27.946], [-14.233, 8.297, 27.946], [-15.132, 12.51, 27.946], [-17.68, 12.127, 27.946], [-18.505, 9.829, 27.946]]}, "structure_relaxed_by_DFT": {"cell_angstrom": [[1.649, 4.597, 0.0], [-12.814, 4.597, 0.0], [0.0, 0.0, 33.446]], "elements": ["Mo", "Mo", "Mo", "Mo", "Si", "Si", "Mo", "Mo", "Mo", "Mo", "Mo", "Mo", "Mo", "Mo", "Si", "Si", "Si", "Si", "Mo", "Mo", "Mo", "Mo", "Si", "Si", "Mo", "Mo", "Mo", "Mo", "Si", "Si", "Si", "Si", "Mo", "Mo", "Mo", "Mo", "Si", "Si", "Mo", "Mo", "Mo", "Mo", "Mo", "Mo", "Mo", "Mo", "Si", "Si", "Si", "Si", "Mo", "Mo", "Mo", "Mo", "Si", "Si", "Mo", "Mo", "Mo", "Mo", "Si", "Si", "Si", "Si", "Zn", "Zn", "Zn", "Zn", "Zn", "Zn", "Zn", "Zn", "Zn", "Zn", "Zn", "Zn", "Zn", "Zn", "Zn", "Zn", "Zn", "Zn", "Zn", "Zn", "Zn", "Zn", "Zn", "Zn", "Zn", "Zn", "Zn", "Zn", "Zn", "Zn", "Zn", "Zn", "Zn", "Zn", "Zn", "Zn", "Zn", "Zn", "Zn", "Zn", "Zn", "Zn", "Zn", "Zn", "Zn", "Zn", "Zn", "Zn"], "positions_angstrom": [[-1.212, 3.029, 5.73], [-6.794, 7.626, 5.73], [-3.547, 3.866, 5.73], [-9.129, 8.463, 5.73], [-1.554, 5.746, 5.5], [-8.786, 5.746, 5.5], [-5.452, 1.956, 6.611], [-11.035, 6.553, 6.611], [0.694, 4.938, 6.611], [-6.537, 4.938, 6.611], [-2.796, 2.285, 7.953], [-8.378, 6.882, 7.953], [-1.962, 4.61, 7.953], [-9.193, 4.61, 7.953], [-0.226, 2.675, 7.956], [-5.808, 7.272, 7.956], [-4.532, 4.22, 7.956], [-10.115, 8.817, 7.956], [-0.942, 0.338, 9.276], [-6.524, 4.935, 9.276], [-3.816, 6.557, 9.277], [-11.048, 6.557, 9.277], [-3.203, 1.149, 10.231], [-8.786, 5.746, 10.231], [-3.667, 3.909, 10.335], [-9.249, 8.506, 10.335], [-1.091, 2.986, 10.335], [-8.322, 2.986, 10.335], [0.412, 1.149, 11.35], [-5.17, 5.746, 11.35], [1.237, 3.448, 11.35], [-5.995, 3.448, 11.35], [-1.92, 0.688, 12.348], [-7.503, 5.283, 12.348], [-4.488, 1.608, 12.346], [-10.07, 6.205, 12.346], [-2.38, 3.448, 12.48], [-9.613, 3.444, 12.481], [-4.65, 4.261, 13.394], [-11.882, 4.259, 13.393], [-0.113, 2.634, 13.392], [-7.345, 2.631, 13.393], [-1.97, 4.589, 14.764], [-9.205, 4.586, 14.762], [-2.793, 2.304, 14.762], [-8.372, 6.896, 14.765], [-1.066, 0.383, 14.753], [-6.651, 4.972, 14.755], [-5.347, 1.915, 14.747], [-10.929, 6.511, 14.747], [-0.148, 2.649, 16.086], [-7.384, 2.637, 16.089], [-4.613, 4.249, 16.093], [-10.196, 8.839, 16.09], [-2.378, 3.446, 17.12], [-9.612, 3.439, 17.121], [-4.473, 1.599, 17.15], [-10.056, 6.197, 17.15], [-1.942, 0.701, 17.17], [-7.53, 5.28, 17.174], [-11.579, 8.045, 18.082], [-6.0, 3.438, 18.078], [0.408, 1.152, 18.074], [-5.177, 5.738, 18.089], [-8.384, 6.862, 19.384], [-7.551, 9.151, 19.402], [-9.734, 8.696, 20.707], [-13.383, 7.472, 20.833], [-9.265, 11.082, 19.962], [-12.233, 9.631, 20.008], [-14.769, 9.21, 19.384], [-16.99, 8.658, 20.688], [-13.93, 11.509, 19.401], [-16.476, 11.107, 19.965], [-19.016, 11.9, 20.83], [-17.87, 14.109, 20.011], [-7.38, 7.073, 23.255], [-6.522, 9.392, 22.372], [-9.02, 9.035, 23.256], [-11.616, 8.654, 22.527], [-9.869, 6.695, 22.401], [-10.764, 10.954, 23.226], [-13.314, 10.621, 22.344], [-15.834, 10.237, 22.418], [-14.149, 8.358, 23.257], [-15.015, 12.487, 23.243], [-17.581, 12.112, 23.23], [-18.43, 9.835, 22.527], [-8.535, 6.257, 25.523], [-7.71, 8.556, 25.523], [-10.258, 8.173, 25.523], [-12.806, 7.79, 25.523], [-9.434, 10.471, 25.523], [-11.982, 10.088, 25.523], [-14.53, 9.705, 25.523], [-17.078, 9.322, 25.523], [-13.705, 12.003, 25.523], [-16.253, 11.62, 25.523], [-18.801, 11.237, 25.523], [-17.976, 13.536, 25.523], [-7.411, 7.151, 27.893], [-6.586, 9.45, 27.893], [-9.134, 9.066, 27.893], [-11.682, 8.683, 27.893], [-9.959, 6.768, 27.893], [-10.858, 10.982, 27.893], [-13.406, 10.599, 27.893], [-15.953, 10.216, 27.893], [-14.23, 8.3, 27.893], [-15.129, 12.514, 27.893], [-17.677, 12.131, 27.893], [-18.501, 9.833, 27.893]]}, "work_of_adhesion_is_capped": "The calculated work to part is larger than the metal's own work of cohesion, so the work of adhesion is the latter. The work to part is the interface's, and a margin of under about 0.1 J/m² doesn't settle which would break first.", "notes_on_the_results": {"warnings": ["The first layer's atoms have moved sideways against one another by 0.6 Å in rms, so that layer has turned or rearranged under the rest of the film, and the results are for that structure. In PET-MAD this placing takes 1.60 J/m² to part, against a median of 1.54 for all 16.", "In every placing that PET-MAD tried, some atom left its layer, so this interface is not abrupt."]}, "run_times": ["search of a film's placings with PET-MAD (112 atoms): 119 s on 16 vCPUs (Intel Xeon).", "r²SCAN+rVV10 relaxation of a slab, 5 runs (48 to 112 atoms): 64 to 1,017 s each on 16 vCPUs (AMD EPYC, Intel Xeon)."]}